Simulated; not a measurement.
{"formula": "Pu2Ti2O5Se2", "space_group": "I4/mmm", "property": "orbital make-up of the electronic states", "method": {"name": "r²SCAN, with Löwdin's projections of the states", "program": "our DFT code", "known_error": "In our tests on 61 crystals, our DFT code and VASP agreed within 0.05 eV on a centre and 1 point on a share nine times in ten, but another choice of orbitals often changes a share by 10 to 60% of itself, and typically moves a centre by 0.1 eV, or by 0.3 for an early metal's d and 0.7 for a metal's p."}, "notes": ["Our DFT code projects the states on free atoms' orbitals, made orthogonal by Löwdin's method, and our own script averages over energy, so counts and shares are approximate.", "A shell's centre is the mean energy of the middle 80% of its filled states, over all its element's atoms, and its marks are the means around their 10% and 90% points. Its count includes its share of the bonds, so a formally empty shell has one too.", "What a shell has below the lowest energy that is counted, as in the 2s bands of N, O and F, is left out, so its count can be short.", "Energies are from the Fermi level, and states are counted down to −12 eV. A shell may have gaps between its marks, so its centre is a mean and needn't be a level. Weight in a distant band can pull a mark far out, and the centre too.", "In reality the 5f states of Pu are much changed by spin–orbit coupling and by correlation, which are left out, so their figures are only a rough guide.", "Densities of states are of both spins, and are converged to about 5%, except beside narrow peaks and in dips. Those at the Fermi level are averaged over about 0.1 eV, so beside a steep edge they take in its tail.", "The rest of the states lies in shells that aren't named, such as most elements' outer s, or in no orbital, as between the atoms. Most metals' empty p shells aren't projected on, so their neighbours' counts and shares take in part of that weight.", "The d shell of Pu is wide enough to take in part of the neighbours' states, so its weight in the filled states and at the Fermi level can be too high.", "These states are calculated without spin–orbit coupling, which would split Se 4p.", "The remaining notes are on the crystal's structure and ground state.", "A partly filled 5f shell has several states in r²SCAN, and a calculation can end in one that is up to 0.1 eV per atom above the lowest, with another gap and another ranking of the magnetic orders.", "r²SCAN puts the filled 5f levels of plutonium too high and the empty ones too low, which can close a gap, and then makes its magnetic order unreliable.", "Without a U, r²SCAN can turn an insulating oxide or halide with moments into a metal.", "r²SCAN can give a metal moments that are too large, or that the real one lacks, and can choose the wrong order."], "caution": "The crystal's structure or ground state is in some doubt; see the notes after the results.", "values": {"filled_shells": {"Pu 6d": {"electrons_per_atom": 1.5, "centre_eV": -4.14, "lower_mark_eV": -6.4, "upper_mark_eV": -1.5}, "Pu 5f": {"electrons_per_atom": 5.2, "centre_eV": -1.1, "lower_mark_eV": -2.8, "upper_mark_eV": -0.3}, "Ti 3d": {"electrons_per_atom": 2.0, "centre_eV": -5.65, "lower_mark_eV": -6.7, "upper_mark_eV": -1.9}, "O 2p": {"electrons_per_atom": 4.8, "centre_eV": -5.28, "lower_mark_eV": -6.7, "upper_mark_eV": -3.6}, "Se 4p": {"electrons_per_atom": 4.4, "centre_eV": -2.73, "lower_mark_eV": -4.6, "upper_mark_eV": -1.4}}, "states_at_the_fermi_level_per_eV_per_atom": 0.069, "mean_states_per_eV_per_atom_in_ranges_from_the_fermi_level": {"−1.5 to 0 eV": 0.52, "−0.3 to 0 eV": null, "0 to 0.3 eV": 0.058, "0 to 1.5 eV": 0.7}, "shares_at_the_fermi_level_percent": {"Pu 5f": 56, "Ti 3d": 26, "Se 4p": 8, "Pu 6d": 7, "O 2p": 2, "the rest": 1}, "states_at_the_fermi_level_per_eV_per_atom_of_its_element": {"Pu 6d": 0.029, "Pu 5f": 0.21, "Ti 3d": 0.1, "O 2p": 0.003, "Se 4p": 0.03}}, "structure": {"cell": {"a": 3.884, "c": 23.459}, "sites": [["Pu", "4e", 0, 0, 0.3419], ["Ti", "4e", 0, 0, 0.0766], ["O", "2a", 0, 0, 0], ["O", "8g", 0, 0.5, 0.0946], ["Se", "4e", 0, 0, 0.2045]], "relaxed_in": "r²SCAN", "starting_structure": "a calculated one from the Open Quantum Materials Database"}, "ground_state": {"method": "r²SCAN", "program": "our DFT code", "energy_above_hull_meV_per_atom": 0, "magnetic_order": "ferromagnetic", "kind_of_order_is_decided_in_this_method": false}, "notes_on_the_results": {"notes": ["No value is given for the mean density of states from −0.3 to 0 eV, since the k-mesh may be too coarse for it.", "Within 1.5 eV of the Fermi level the density of states, per eV and atom and averaged over about 0.1 eV, is highest (1.45) at +0.90 eV. It stays above half of that from +0.48 to +1.08 eV. Within 1.5 eV of the Fermi level it is lowest (0.049) at +0.10 eV.", "The remaining notes are on the crystal's structure and ground state.", "The ground state's moments on plutonium are the spins alone, without the orbital moments that spin–orbit coupling brings. The real moments on plutonium, and their order, may be quite different, or they may vanish.", "The magnetic order is undecided, since the lowest states are too close to rank with confidence."]}, "run_times": {"this_property": ["Our DFT code, r²SCAN single point with density of states (11 atoms, 9×9×9 k-mesh, 17×17×17 k-mesh for the density of states, spin-polarised): 41 s on 16 vCPUs (AMD EPYC)."]}}